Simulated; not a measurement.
{"formula": "Y3Ru3Zn", "space_group": "Cmcm", "property": "relaxed structure and formation energy", "method": {"name": "r²SCAN", "program": "dft", "known_error": "On alloys and other crystals with few anions or none in our tests, it missed measured formation enthalpies by 0.05 eV per atom and volumes by 1.5% on average. Its competing phases and elements may have used any of our builds. Put on one zero, their energies agreed within 0.13 meV per atom in nine of ten, but about one magnetic run in fifty ended in another state."}, "notes": ["The hull is built from a list of measured and predicted phases of these elements, in the same method. Most of those were relaxed by a learned potential and then loosely by DFT, which in a few left the potential's cell as it was.", "In our tests the cohesive energies of 22 transition metals missed by 0.4 eV per atom on average, and a compound carries its elements' errors in proportion.", "The states at the Fermi level are averaged over about 0.1 eV.", "A label such as Y1 counts that element's sites, in the structure's order.", "The formation energy is relative to hcp Y (ferromagnetic in r²SCAN, unlike the real metal; the moments lower that metal by about 40 meV per Y atom), hcp Ru and hcp Zn.", "Our list of phases has no other structure of this formula, so none was compared."], "values": {"formation_energy_eV_per_atom": -0.346, "energy_above_hull_meV_per_atom": 15, "cohesive_energy_eV_per_atom": 5.02, "band_gap_eV": 0.0, "states_at_fermi_level_per_eV_per_atom": 0.61, "unenhanced_sommerfeld_coefficient_mJ_per_K2_per_mol_of_atoms": 1.44, "density_g_per_cm3": 7.3, "volume_Å3_per_atom": 20.64, "magnetic_order": "none", "dimensions_of_bonding": 3, "is_polar": false, "nearest_neighbours_Å": {"Ru–Ru": 2.43, "Ru–Zn": 2.6, "Y–Ru": 2.89}, "neighbours": {"Y1": "7 Ru (2 at 2.98, 1 at 3.03 and 4 at 3.11 Å), 2 Zn at 3.28 Å and 6 Y (2 at 3.50 and 4 at 3.59 Å)", "Y2": "6 Ru at 2.89 to 3.06 Å, 3 Zn (1 at 3.25 and 2 at 3.34 Å) and 5 Y (1 at 3.50 and 4 at 3.59 Å)", "Ru1": "2 Ru at 2.43 Å (118° apart) and 7 Y (2 at 2.98, 4 at 3.02 and 1 at 3.03 Å)", "Ru2": "2 Ru at 2.43 and 2.87 Å, 2 Zn at 2.60 Å and 6 Y at 2.89 to 3.11 Å", "Zn": "4 Ru at 2.60 Å and 8 Y (2 at 3.25, 2 at 3.28 and 4 at 3.34 Å) [distorted icosahedron]"}, "lowest_mixture_of_other_formulas": [{"formula": "Y2RuZn", "space_group": "P4/mmm", "share_of_atoms": 0.571, "formation_energy_eV_per_atom": -0.396, "structure_is_from": "OQMD"}, {"formula": "YRu2", "space_group": "P6_3/mmc", "share_of_atoms": 0.429, "formation_energy_eV_per_atom": -0.314, "structure_is_from": "the Materials Project"}], "energy_above_that_mixture_meV_per_atom": 15}, "structure": {"cell": {"a": 4.342, "b": 10.157, "c": 13.102}, "sites": [["Y", "4c", 0, 0.0008, 0.25], ["Y", "8f", 0, 0.2904, 0.1046], ["Ru", "4c", 0, 0.7022, 0.25], ["Ru", "8f", 0, 0.4215, 0.5913], ["Zn", "4a", 0, 0, 0]], "relaxed_in": "r²SCAN", "before_relaxation": {"source": "a calculated one from the Alexandria database", "space_group": "Cmcm", "cell": {"a": 4.328, "b": 10.229, "c": 13.249}, "sites": [["Y", "4c", 0, 0.0043, 0.25], ["Y", "8f", 0, 0.2932, 0.1047], ["Ru", "4c", 0, 0.7098, 0.25], ["Ru", "8f", 0, 0.419, 0.5925], ["Zn", "4a", 0, 0, 0]]}}, "notes_on_the_results": {"notes": ["DFT reaches this structure both by itself and after a learned potential has taken the relaxation's first steps. No distortion of lower symmetry was looked for, except any that an order of spins or orbitals brings, so the crystal may be unstable against one.", "No lower state came from starting with parallel or opposed spins."]}, "run_times": {"relaxation_and_ground_state": ["The learned potential PET-MAD, first guess at the structure, which DFT may not use (14 atoms): 10 s on 4 vCPUs (Intel Xeon).", "r²SCAN single point, 3 runs (14 atoms): from 15 s (120 k-points, light settings) to 26 s (30 k-points, spin-polarised) on 4 vCPUs (AMD EPYC), summing to 66 s.", "r²SCAN single point, 9 runs: from 10 s (14 atoms, 120 k-points, spin-polarised, light settings) to 29 s (28 atoms, 60 k-points, spin-polarised, light settings) on 16 vCPUs (AMD EPYC), summing to 2.2 min.", "r²SCAN relaxation, 2 runs (14 atoms): 9 s (54 k-points, 5 steps) and 21 s (180 k-points, 8 steps) on 16 vCPUs (AMD EPYC).", "r²SCAN single point with band energies (14 atoms, 160 k-points, bands at 147 k-points): 22 s on 16 vCPUs (AMD EPYC).", "Together these used 55 vCPU-minutes."]}}